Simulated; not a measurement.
{"formula": "Ta5Nb", "space_group": "Cmmm", "property": "electric field gradients and quadrupole couplings", "method": {"name": "r²SCAN", "program": "dft", "known_error": "In our tests on 74 crystals, 83 quadrupole couplings of various elements lay typically 10% from the measured ones, and within 25% four times in five, though small ones can be far off."}, "notes": ["The gradients are for atoms at rest. Vzz is the tensor's principal value of largest size. A coupling is the size of eQVzz/h, for the isotope's tabulated quadrupole moment Q (Stone, IAEA, INDC(NDS)-0833, 2021). A site's number counts its element's sites in the structure's order.", "Spin–orbit coupling is left out, which can move the gradients at and beside Ta. In our tests it moved some heavy elements' by next to nothing, and Bi's in Bi₂Se₃ by over half."], "caution": "Some of these results are doubtful; see the notes after them.", "values": {"sites": {"Ta1": {"Vzz_1e21_V_per_m2": -3.79, "asymmetry": 0.71, "isotope": "181Ta", "quadrupole_coupling_size_MHz": 290, "highest_NQR_line_MHz": 58.9}, "Ta2": {"Vzz_1e21_V_per_m2": -1.01, "asymmetry": 0.2, "isotope": "181Ta", "quadrupole_coupling_size_MHz": 77.4, "highest_NQR_line_MHz": 16.5}, "Ta3": {"Vzz_1e21_V_per_m2": 1.81, "asymmetry": 0.27, "isotope": "181Ta", "quadrupole_coupling_size_MHz": 139, "highest_NQR_line_MHz": 29.6}, "Nb": {"Vzz_1e21_V_per_m2": 0.77, "asymmetry": 0.1, "Vzz_axis": "along a", "isotope": "93Nb", "quadrupole_coupling_size_MHz": 5.98, "highest_NQR_line_MHz": 0.996}}}, "structure": {"cell": {"a": 3.298, "b": 14.039, "c": 4.677}, "sites": [["Ta", "2a", 0, 0, 0], ["Ta", "4i", 0, 0.3327, 0], ["Ta", "4j", 0, 0.1663, 0.5], ["Nb", "2c", 0.5, 0, 0.5]], "relaxed_in": "r²SCAN", "starting_structure": "a calculated one from the Alexandria database"}, "ground_state": {"method": "r²SCAN", "program": "dft", "energy_above_hull_meV_per_atom": 9, "magnetic_order": "none"}, "notes_on_the_results": {"notes": ["At Nb, a coarser mesh of k-points changes the gradient by 11%.", "By Löwdin's projections, Nb's d orbitals hold 4.44 electrons, and dxy + dx²−y² − (dxz + dyz)/2 − dz² is −0.01, with z along the axis of Vzz. These counts move charge from anions to cations, so they compare only between sites with like neighbours, and to about 0.03 electron. A positive imbalance makes Vzz more positive, but uneven p orbitals, which aren't counted, often outweigh it.", "At Ta1, Ta2 and Ta3, a coarser mesh of k-points may change the gradient by up to a quarter, or by 0.04 × 10²¹ V/m² where it is small."]}, "run_times": {"this_property": ["r²SCAN single point with electric field gradients (6 atoms, 3,600 k-points): 12 s on 16 vCPUs (AMD EPYC).", "r²SCAN single point with electric field gradients (6 atoms, 1,800 k-points): 21 s on 4 vCPUs (AMD EPYC).", "r²SCAN single point (6 atoms, 900 k-points): 17 s on 4 vCPUs (AMD EPYC).", "Together these used 5.7 vCPU-minutes."]}}